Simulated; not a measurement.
{"material": "amorphous SiO₂/largely crystalline HfO₂ with an oxide layer of 75% Ta and 25% Lu", "family": "dipole layers between amorphous silica and largely crystalline hafnia", "design": {"dopant": "Lu", "codopant": "Ta", "share": 75}, "added_cations_1e14_per_cm2": {"Lu": 1.81, "Ta": 5.44}, "method": "Learned potentials made this structure. NEP89 quenched the two films, and PET-MAD relaxed them, and then, with every mass set to 25 u, melted the middle of the stack at 5000 K, held it at 3200 K for 4.5 ps, cooled it to 1400 K in 9 ps and then to 100 K, and relaxed it. r²SCAN at 500 eV (PAW, Γ point, dipole correction) then relaxed it for up to 12 steps, towards 0.12 eV/Å. Atoms tagged 0 stayed where the potentials put them, and those tagged 2 moved as one body. The undoped stacks' and crystalline oxides' values were calculated beforehand in the DFT code, with the same PAW files. A threshold shift is the vacuum step of a blank, which is the same stack with a layer of HfO₂, less this stack's.", "check_against_measurements": "This method missed its check: for six elements, differences between mean shifts were 0.32 V off, where 0.25 was allowed and predicting no change gives 0.44. That supports a large change's direction, and not its size. The other quantities are unchecked. No measured shift was compared for Lu.", "limits": "There is no silicon channel, gate metal or fixed charge, and the layer was put at the interface by hand. The potentials have no explicit long-range electrostatics. PET-MAD's energies favour large dipoles more than r²SCAN's do, so it probably exaggerates differences between layers. The slab's free faces can set its gap. The melt's height is fixed by an assumed volume for each oxide, which the added thickness mostly repeats.", "note": "This is one small glass. Its step scatters from glass to glass by 0.6 to 1.2 V, depending on the layer, so only the mean of many is a prediction. A state's shares are as the DFT code divides it among the atoms, and another division would give other shares.", "zero_of_the_shifts": "The blank only adds HfO₂ to HfO₂, which should shift nothing, yet its vacuum step lies 0.26 ± 0.05 V from that of the stack with no layer, for an unknown cause. So the zero of these shifts is unsure by about that much, and those from the blank were mostly more negative than the measured ones.", "threshold_shift_of_all_cells_V": {"mean": 0.035, "standard_error": 0.078, "cells": 127, "mean_from_the_stack_with_no_layer": 0.296}, "r2SCAN": {"vacuum_step_hafnia_less_silica_eV": -0.806, "slab_gap_eV": 4.009, "highest_filled_state_shares": {"O": 0.95, "Si": 0.0, "Hf": 0.04, "Ta": 0.01, "Lu": 0.01}, "lowest_empty_state_shares": {"O": 0.36, "Si": 0.0, "Hf": 0.16, "Ta": 0.46, "Lu": 0.01}, "threshold_shift_V": -0.786, "largest_force_left_eV_per_angstrom": 0.084, "dopants": {"Lu": {"effective_coordination_number": 5.87, "oxygen_bond_angstrom": 2.223, "share_of_its_oxygens_on_Si": 0.17, "share_of_its_oxygens_on_Hf": 0.83}, "Ta": {"effective_coordination_number": 5.26, "oxygen_bond_angstrom": 1.95, "share_of_its_oxygens_on_Si": 0.07, "share_of_its_oxygens_on_Hf": 0.79}}, "Si_O_Si_bridges": 46, "oxygens_on_one_Si": 4, "O_O_bonds": 0}, "structure_from_the_learned_potentials": {"cell_angstrom": [10.5, 10.5, 30.0], "elements": "O O O Si O O Si O O Si Si Si O O Si Si O Si O Si O Si Si Si O O Si O Si O O O Si Si O O Si O O Si O O Si O O O O O O O O O O Si O Si Si O O Si O O O O O O O O Si O O O O O O O Hf Hf Hf Hf Hf Hf O Hf O Hf O O O O Hf O Hf O O O Hf O O Hf O O O O O O Hf Hf O O O O Hf Hf O O O O O O O O O O Hf O O O O O Hf Hf Hf Hf O Hf O Hf O O O O O Hf Ta O Lu Ta O O O O O Ta O O O Lu O O O O O Ta O O O Ta O Ta", "tags": "10010000100000111011110111110010001010000100001011110011000110000111010121122221211111121222112222112211111121212121211121222121221122221212122111111111111111111111111111", "positions_angstrom": [[9.527, 9.825, 13.539], [1.394, 6.51, 7.601], [8.62, 4.161, 5.344], [0.321, 6.592, 11.204], [8.257, 10.079, 8.883], [5.277, 7.773, 5.816], [3.845, 8.242, 6.383], [9.301, 0.424, 6.782], [5.406, 8.176, 10.357], [4.896, 7.31, 9.094], [1.675, 0.043, 8.969], [8.517, 4.153, 8.472], [9.757, 8.275, 7.515], [2.667, 0.768, 7.932], [8.415, 10.129, 10.505], [6.992, 2.398, 11.216], [5.58, 2.348, 12.154], [6.628, 7.547, 6.669], [4.093, 6.072, 9.794], [2.683, 0.298, 11.985], [4.039, 2.158, 10.057], [6.506, 7.834, 11.499], [4.367, 3.67, 6.386], [5.104, 9.541, 13.444], [9.969, 10.06, 10.996], [6.509, 4.114, 14.105], [8.177, 5.178, 11.332], [0.449, 7.884, 12.201], [2.022, 5.938, 6.218], [6.277, 7.185, 8.236], [7.752, 8.829, 11.205], [3.202, 4.806, 6.252], [3.911, 0.792, 6.922], [8.727, 9.536, 7.433], [6.505, 2.678, 9.706], [3.847, 7.892, 7.987], [0.103, 9.452, 12.376], [3.892, 2.138, 5.964], [4.679, 3.568, 7.976], [0.535, 7.675, 8.322], [0.061, 2.708, 6.512], [7.845, 3.637, 11.801], [7.195, 4.681, 6.014], [7.486, 8.92, 6.602], [1.434, 8.998, 8.565], [0.747, 5.16, 5.502], [4.246, 9.109, 14.758], [3.81, 9.864, 6.141], [10.437, 7.145, 9.732], [7.756, 0.976, 11.195], [6.321, 0.108, 13.758], [2.886, 1.884, 12.31], [7.202, 4.192, 7.552], [10.064, 4.243, 6.163], [7.03, 6.294, 11.622], [3.294, 5.78, 11.207], [5.148, 2.332, 8.904], [7.341, 6.294, 5.953], [0.371, 0.977, 8.768], [4.028, 2.728, 11.559], [2.281, 0.052, 10.451], [2.702, 7.331, 5.629], [9.688, 4.899, 7.615], [8.979, 2.593, 8.588], [5.714, 4.137, 5.536], [1.669, 5.725, 11.009], [3.794, 4.287, 11.669], [8.265, 5.04, 9.745], [9.943, 1.676, 7.637], [3.577, 6.792, 12.379], [5.21, 1.019, 7.918], [1.458, 10.205, 12.852], [9.9, 0.792, 24.656], [5.043, 6.461, 19.272], [10.196, 7.806, 16.411], [1.151, 3.186, 22.64], [2.903, 4.603, 23.122], [1.151, 1.94, 24.228], [8.157, 7.185, 24.231], [1.007, 2.634, 20.698], [6.403, 4.604, 23.121], [9.639, 3.789, 18.376], [3.408, 1.383, 17.753], [9.693, 0.173, 19.053], [8.1, 6.024, 19.337], [4.784, 6.999, 21.069], [10.44, 6.86, 20.618], [8.162, 8.434, 22.649], [0.217, 5.434, 17.824], [1.152, 5.713, 22.841], [9.904, 9.849, 23.134], [1.154, 8.435, 22.648], [1.252, 8.478, 20.417], [2.639, 4.301, 20.712], [9.907, 8.481, 24.611], [2.902, 8.483, 24.604], [8.152, 1.938, 24.226], [2.9, 3.236, 24.596], [10.033, 1.426, 20.504], [4.207, 0.066, 16.344], [9.901, 3.234, 24.602], [4.652, 0.465, 22.838], [6.38, 7.975, 17.449], [7.784, 3.354, 19.16], [9.854, 9.352, 20.855], [1.611, 6.022, 15.103], [8.553, 7.62, 20.47], [4.553, 6.74, 17.38], [4.654, 5.717, 22.833], [2.945, 7.628, 16.485], [6.4, 3.234, 24.592], [8.02, 6.281, 15.972], [2.9, 9.851, 23.13], [6.27, 9.564, 18.852], [2.907, 6.04, 24.65], [6.237, 5.421, 21.17], [8.154, 0.461, 22.842], [10.304, 4.31, 20.512], [5.919, 2.994, 16.292], [2.802, 1.797, 20.219], [2.902, 0.795, 24.652], [8.621, 8.606, 18.669], [1.15, 0.463, 22.843], [4.65, 3.191, 22.638], [6.402, 9.852, 23.13], [6.453, 8.356, 20.545], [6.404, 6.041, 24.649], [5.143, 3.486, 19.426], [8.158, 3.186, 22.64], [8.155, 5.714, 22.838], [5.938, 2.203, 14.44], [3.334, 3.326, 18.766], [4.651, 1.941, 24.222], [4.655, 7.187, 24.228], [9.903, 6.039, 24.654], [9.904, 4.6, 23.126], [1.274, 10.081, 19.039], [1.154, 7.186, 24.232], [7.662, 0.461, 19.029], [6.405, 8.483, 24.602], [2.882, 9.63, 21.02], [4.653, 8.439, 22.646], [6.4, 0.794, 24.65], [1.391, 5.586, 19.72], [8.144, 10.242, 14.729], [4.193, 1.4, 14.9], [3.464, 6.912, 14.442], [8.233, 7.972, 16.71], [4.132, 9.291, 18.134], [1.55, 7.423, 18.687], [1.214, 3.321, 18.749], [5.838, 8.21, 12.908], [5.09, 0.282, 19.951], [6.567, 4.78, 19.391], [7.431, 8.542, 15.028], [6.034, 5.188, 17.58], [9.66, 1.83, 17.838], [7.5, 1.853, 17.334], [4.105, 10.112, 12.307], [6.045, 0.205, 16.873], [2.782, 6.941, 20.858], [5.067, 6.03, 15.525], [3.037, 5.223, 17.978], [1.186, 6.737, 16.763], [8.353, 3.883, 16.694], [7.824, 1.608, 15.025], [8.782, 10.045, 16.477], [3.316, 0.134, 19.406], [9.628, 5.674, 11.834], [6.818, 4.767, 15.844]]}, "structure_after_r2SCAN": {"cell_angstrom": [10.5, 10.5, 30.0], "elements": "O O O Si O O Si O O Si Si Si O O Si Si O Si O Si O Si Si Si O O Si O Si O O O Si Si O O Si O O Si O O Si O O O O O O O O O O Si O Si Si O O Si O O O O O O O O Si O O O O O O O Hf Hf Hf Hf Hf Hf O Hf O Hf O O O O Hf O Hf O O O Hf O O Hf O O O O O O Hf Hf O O O O Hf Hf O O O O O O O O O O Hf O O O O O Hf Hf Hf Hf O Hf O Hf O O O O O Hf Ta O Lu Ta O O O O O Ta O O O Lu O O O O O Ta O O O Ta O Ta", "tags": "10010000100000111011110111110010001010000100001011110011000110000111010121122221211111121222112222112211111121212121211121222121221122221212122111111111111111111111111111", "positions_angstrom": [[9.51, 9.777, 13.589], [1.394, 6.51, 7.601], [8.62, 4.161, 5.344], [0.322, 6.601, 11.216], [8.257, 10.079, 8.883], [5.277, 7.773, 5.816], [3.845, 8.242, 6.383], [9.301, 0.424, 6.782], [5.41, 8.183, 10.358], [4.896, 7.31, 9.094], [1.675, 0.043, 8.969], [8.517, 4.153, 8.472], [9.757, 8.275, 7.515], [2.667, 0.768, 7.932], [8.41, 10.115, 10.51], [6.983, 2.385, 11.225], [5.596, 2.333, 12.183], [6.628, 7.547, 6.669], [4.093, 6.098, 9.847], [2.698, 0.257, 12.003], [4.053, 2.143, 10.066], [6.512, 7.824, 11.499], [4.367, 3.67, 6.386], [5.114, 9.482, 13.524], [9.959, 10.069, 11.021], [6.602, 4.03, 14.262], [8.175, 5.167, 11.33], [0.419, 7.886, 12.216], [2.022, 5.938, 6.218], [6.277, 7.185, 8.236], [7.773, 8.79, 11.177], [3.202, 4.806, 6.252], [3.911, 0.792, 6.922], [8.727, 9.536, 7.433], [6.503, 2.68, 9.709], [3.847, 7.892, 7.987], [0.074, 9.455, 12.406], [3.892, 2.138, 5.964], [4.679, 3.568, 7.976], [0.535, 7.675, 8.322], [0.061, 2.708, 6.512], [7.852, 3.624, 11.793], [7.195, 4.681, 6.014], [7.486, 8.92, 6.602], [1.434, 8.998, 8.565], [0.747, 5.16, 5.502], [4.29, 9.009, 14.845], [3.81, 9.864, 6.141], [10.453, 7.136, 9.732], [7.728, 0.952, 11.188], [6.329, 0.052, 13.852], [2.927, 1.838, 12.335], [7.202, 4.192, 7.552], [10.064, 4.243, 6.163], [7.018, 6.275, 11.605], [3.317, 5.775, 11.277], [5.148, 2.332, 8.904], [7.341, 6.294, 5.953], [0.371, 0.977, 8.768], [4.052, 2.697, 11.577], [2.308, 0.034, 10.45], [2.702, 7.331, 5.629], [9.688, 4.899, 7.615], [8.979, 2.593, 8.588], [5.714, 4.137, 5.536], [1.693, 5.765, 11.059], [3.783, 4.252, 11.664], [8.262, 5.039, 9.74], [9.943, 1.676, 7.637], [3.622, 6.71, 12.511], [5.21, 1.019, 7.918], [1.442, 10.2, 12.849], [9.867, 0.625, 24.883], [5.038, 6.352, 19.472], [10.233, 7.684, 16.638], [1.118, 3.018, 22.867], [2.87, 4.436, 23.349], [1.117, 1.773, 24.455], [8.123, 7.018, 24.458], [1.041, 2.514, 20.912], [6.37, 4.437, 23.348], [9.666, 3.656, 18.573], [3.413, 1.246, 17.918], [9.691, 0.07, 19.276], [8.075, 5.912, 19.598], [4.762, 6.837, 21.288], [10.429, 6.74, 20.824], [8.129, 8.267, 22.876], [0.237, 5.313, 18.036], [1.119, 5.546, 23.068], [9.87, 9.682, 23.361], [1.121, 8.268, 22.875], [1.234, 8.351, 20.642], [2.617, 4.172, 20.94], [9.873, 8.314, 24.838], [2.869, 8.316, 24.831], [8.119, 1.771, 24.453], [2.867, 3.068, 24.824], [10.05, 1.323, 20.708], [4.219, -0.061, 16.504], [9.868, 3.067, 24.829], [4.618, 0.298, 23.064], [6.414, 7.889, 17.639], [7.784, 3.244, 19.32], [9.837, 9.236, 21.079], [1.653, 5.9, 15.319], [8.539, 7.517, 20.681], [4.586, 6.632, 17.572], [4.621, 5.55, 23.06], [2.984, 7.542, 16.663], [6.366, 3.067, 24.819], [8.053, 6.23, 16.133], [2.867, 9.684, 23.357], [6.26, 9.458, 19.07], [2.874, 5.873, 24.877], [6.179, 5.237, 21.375], [8.121, 0.294, 23.069], [10.309, 4.166, 20.697], [5.936, 2.931, 16.436], [2.821, 1.686, 20.368], [2.868, 0.628, 24.88], [8.639, 8.494, 18.864], [1.116, 0.296, 23.07], [4.616, 3.024, 22.865], [6.368, 9.685, 23.357], [6.442, 8.234, 20.758], [6.37, 5.874, 24.876], [5.128, 3.366, 19.545], [8.124, 3.018, 22.867], [8.121, 5.547, 23.065], [5.965, 2.136, 14.592], [3.322, 3.185, 18.889], [4.617, 1.774, 24.449], [4.622, 7.02, 24.455], [9.869, 5.872, 24.881], [9.87, 4.433, 23.353], [1.265, 9.952, 19.251], [1.12, 7.019, 24.459], [7.663, 0.345, 19.197], [6.372, 8.316, 24.829], [2.856, 9.514, 21.23], [4.62, 8.272, 22.873], [6.366, 0.627, 24.877], [1.386, 5.467, 19.948], [8.153, 10.148, 14.846], [4.245, 1.294, 15.078], [3.489, 6.808, 14.612], [8.256, 7.923, 16.883], [4.148, 9.184, 18.32], [1.573, 7.305, 18.9], [1.227, 3.199, 18.946], [5.89, 8.201, 12.923], [5.065, 0.129, 20.183], [6.555, 4.661, 19.58], [7.41, 8.477, 15.188], [6.1, 5.129, 17.76], [9.661, 1.699, 18.027], [7.503, 1.761, 17.515], [4.091, 10.041, 12.391], [6.037, 0.121, 17.069], [2.766, 6.812, 21.082], [5.094, 5.926, 15.697], [3.054, 5.109, 18.136], [1.226, 6.614, 16.985], [8.394, 3.799, 16.864], [7.808, 1.497, 15.212], [8.833, 9.93, 16.586], [3.298, -0.002, 19.596], [9.63, 5.663, 11.82], [6.877, 4.695, 16.014]]}, "run_times": ["melt and quench of 2 cells with the learned potential PET-MAD, 64 runs (170 atoms): 3,289 to 6,056 s each on 4 vCPUs (AMD EPYC, Intel Xeon).", "r²SCAN relaxation, 127 runs (170 atoms): 133 to 1,243 s each on 16 vCPUs (AMD EPYC, Intel Xeon).", "HSE06 single point, 4 runs (170 atoms): 658 to 1,104 s each on 16 vCPUs (AMD EPYC, Intel Xeon)."]}